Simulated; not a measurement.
{"formula": "Hf2VCr3", "space_group": "R-3m", "property": "magnetic moments under pressure", "method": {"name": "r²SCAN, from cells of slightly less and more volume with the shape and atoms relaxed, at 0 K", "program": "dft", "known_error": "In our tests of r²SCAN on three strongly magnetic metals, the net moment's fall with pressure was within 12% of the measured one in two of them, but three times too small in YFe₂, and in 29 crystals whose d ln m/d ln V was 1 or more, another meta-GGA found no magnetic order in half, and typically differed by a factor of two in the rest."}, "notes": ["r²SCAN can give V, Cr or Mn moments that are too large, or that the real metal lacks, and may then make it far too soft. In one test, on ten metals in which a third or more of the atoms were of those elements and had at least 1 μB, three bulk moduli were 24 to 43% below the measured ones, and the rest within 18%.", "The values leave out spin–orbit coupling.", "The remaining notes are on the crystal's structure and ground state.", "r²SCAN puts the magnetic metals Cr, Fe and Co too low in energy beside many of their compounds, so one that has been made can seem unstable, most of all where that element is among its competing phases.", "r²SCAN can give a metal moments that are too large, or that the real one lacks, and can choose the wrong order."], "caution": "Some of these results are doubtful; see the notes after them.", "values": {"log_moment_slope_with_log_volume": 9.45, "hydrostatic_bulk_modulus_GPa": 69.6}, "structure": {"cell": {"a": 5.082, "c": 12.502}, "sites": [["Hf", "6c", 0, 0, 0.3754], ["V", "3a", 0, 0, 0], ["Cr", "9d", 0.5, 0, 0.5]], "relaxed_in": "r²SCAN", "starting_structure": "a calculated one from the Alexandria database"}, "ground_state": {"method": "r²SCAN", "program": "dft", "energy_above_hull_meV_per_atom": 55, "magnetic_order": "ferrimagnetic"}, "notes_on_the_results": {"notes": ["With 2% less and more volume (steps of 0.02 in ln V), and the shape and atoms relaxed, in the same magnetic order, the pressure changes by +1.23 and −1.55 GPa, which is a bulk modulus of 69.6 GPa. Each 1% of volume changes a by 0.42%, as a mean over directions in its plane, and c by 0.16%.", "The integral of the spin density's size, which is 1.10 μB per atom, changes by −21.16% when squeezed and by +16.63% when stretched, so d ln m/d ln V is 9.45.", "Its elastic constants give a hydrostatic bulk modulus of 90.1 GPa instead, so the modulus and any slopes are rough.", "The remaining notes are on the crystal's structure and ground state.", "In its magnetic order, a distortion strains the crystal by up to 2.4%, which is averaged out in the structure that is given."]}, "run_times": {"this_property": ["r²SCAN relaxation in a fixed cell, 9 runs (6 atoms, 945 k-points, spin-polarised): from 44 s (1 step) to 4.0 min (3 steps) on 16 vCPUs, summing to 16 min."]}}